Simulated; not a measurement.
{"formula": "ZrNbCo2", "space_group": "P2_1/m", "property": "surface energy and work function", "of": {"face": "(1 0 0)", "termination": "ZrNb, with 2 Co at 0.50 Å beneath it as cut"}, "method": {"name": "r²SCAN on a slab", "program": "dft", "known_error": "In our r²SCAN tests on four faces of Fe and Ni, work functions were 0.25 to 1.0 eV too low, and Fe's mean surface energy matched measurement; other magnets' are untested."}, "notes": ["The slab was started in the crystal's magnetic order, and no other was tried at the face.", "The surface stress is rough: in our test on one face of a metal, it went from 0.8 to 1.9 N/m with the mesh and the thickness.", "The moments are sizes, for each element's outermost atoms, however deep those lie. Each is within a sphere whose radius is about 0.4 of its atom's shortest bond, so a change in that bond at the face changes the value by that alone.", "The slab is bare and stoichiometric. A learned potential (PET-OMat) chose its cut and starting positions, from which r²SCAN relaxed it. A reconstruction may have been missed, and no other thickness was tried.", "The remaining notes are on the crystal's structure and ground state.", "r²SCAN puts the magnetic metals Cr, Fe and Co too low in energy beside many of their compounds, so one that has been made can seem unstable, most of all where that element is among its competing phases.", "r²SCAN can give a metal moments that are too large, or that the real one lacks, and can choose the wrong order."], "values": {"surface_energy_J_per_m2": 1.82, "work_function_eV": 3.94, "tensile_surface_stress_averaged_over_directions_N_per_m": 2.0, "outer_atoms_move_out_from_slab_middle_A": {"Zr": -0.03, "Nb": -0.12}, "moment_within_spheres_of_topmost_atoms_μB": {"Co": 0.97}, "their_moment_within_spheres_in_the_crystal_μB": {"Co": 0.92}}, "structure": {"cell": {"a": 5.132, "b": 4.045, "c": 6.229, "beta": 108.56}, "sites": [["Zr", "2e", 0.2181, 0.25, 0.4246], ["Nb", "2e", 0.2244, 0.25, 0.9289], ["Co", "2e", 0.6681, 0.25, 0.2746], ["Co", "2e", 0.6836, 0.25, 0.8176]], "relaxed_in": "r²SCAN", "starting_structure": "a calculated one from the Alexandria database", "slab": {"atoms": 24, "thickness_A": 14.6, "surface_cell": {"a": 4.05, "b": 6.23, "gamma": 90.0}}}, "ground_state": {"method": "r²SCAN", "program": "dft", "energy_above_hull_meV_per_atom": 77, "magnetic_order": "antiferromagnetic"}, "notes_on_the_results": {"notes": ["The cut breaks 15.9 Zr–Nb (3.30 Å), 7.9 Nb–Co (2.64 Å), 7.9 Nb–Nb (3.39 Å), 7.9 Zr–Co (2.68 Å) and 7.9 Zr–Zr (3.37 Å) bonds per nm², for the two new faces together."]}, "run_times": {"this_property": ["The learned potential PET-OMat, first guess at the structure, which DFT may not use (8 atoms): 11 s on 4 vCPUs (AMD EPYC).", "The learned potential PET-OMat, screening and relaxations of candidate slabs, 3 runs (at most 96 atoms): from 42 s (1 face) to 1.8 min (15 faces) on 16 vCPUs, summing to 3.3 min.", "r²SCAN relaxation in a fixed cell, 3 runs (spin-polarised, cell with vacuum): from 98 s (16 atoms, 72 k-points, 5 steps) to 3.5 min (24 atoms, 54 k-points, 6 steps) on 16 vCPUs (Intel Xeon), summing to 7.7 min.", "r²SCAN single point, 6 runs (spin-polarised): from 86 s (8 atoms, 1,890 k-points) to 3.4 min (24 atoms, 126 k-points, cell with vacuum) on 16 vCPUs (Intel Xeon), summing to 14 min.", "Together these used 6.7 vCPU-hours.", "These runs were for 3 cuts of its faces together."]}}